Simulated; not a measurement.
{"formula": "NdOs2Si2", "space_group": "I4/mmm", "property": "optical response and colour of a metal", "method": {"name": "r²SCAN", "program": "our DFT code", "known_error": "In our tests on 21 metals, its reflectance near 633 nm missed the measured one by 4 percentage points in the median, but by 19 to 28 in copper, TiN and AuAl₂, and in an earlier test by 38 in VN."}, "notes": ["The spectrum is that of independent particles, without local fields or spin–orbit coupling. The free electrons' damping isn't calculated, but taken as 0.1 eV. The transitions between bands are smeared by 0.1 eV, and their lifetimes, which would smooth peaks and dips, are left out.", "A reflectance is a flat surface's at normal incidence, and the colour is that of its mirror reflection in daylight. They and ε are means over polarisations. The film is free-standing and has that mean ε, and the sunlight is AM1.5G. The sphere is far smaller than the wavelength, and a value for a range is a mean over photon energy. The dip is the lowest clear local minimum from 390 to 750 nm, and its place is only rough.", "The 4f electrons of Nd are held in the core, so every transition from or to them is missing.", "The lowest plasmon is taken as the first energy at which ε₁ rises through zero with an ε₂ under 2, or under 5 if that zero is sharp. The strongest peak of energy loss can lie far higher. Over 8 eV ε₁ often grazes zero, so the plasmon can be many eV wide, and another zero could have counted. Its energy hasn't been tested against measurement.", "The remaining notes are on the crystal's structure and ground state.", "Nd is calculated as trivalent, with its 4f electrons held in the core, so their moment and levels are left out. Its PAW file is pslibrary's, regenerated with an added f projector that was set by agreement with VASP.", "The ground state's values with spin–orbit coupling are our DFT code's without it, plus the changes that VASP finds in r²SCAN, since our DFT code can't add it with our PAW files that hold 4f electrons in the core."], "values": {"unscreened_plasma_energy_of_free_electrons_eV": 4.75, "least_unscreened_plasma_energy_over_polarisations_eV": 4.07, "polarisation_of_plasmon_and_onset": "along c", "interband_onset_eV": null, "reflectance_percent": {"450 nm": 37, "550 nm": 38, "633 nm": 40, "650 nm": 41}, "permittivity_at_633_nm": {"ε1": 2.4, "ε2": 10}, "dip_in_reflectance": {"wavelength_nm": 390, "reflectance_percent": 32}, "interband_ε2": {"0.5 eV": 47, "0.75 eV": 29, "1 eV": 19, "1.25 eV": 13, "1.5 eV": 12, "2 eV": 9.6, "3 eV": 9.3, "5 eV": 9.8}, "colour_CIELAB": {"L*": 68, "a*": 1, "b*": 2, "C*": 2}, "sunlight_absorbed_by_an_opaque_piece_percent": 49, "daylight_through_a_10_nm_film_percent": 41, "absorption_of_a_small_sphere_in_water_um2_per_um3": {"400 to 700 nm": 18, "700 to 1350 nm": 9.1}, "mean_interband_ε2_from_800_to_2500_nm": 22}, "structure": {"cell": {"a": 4.201, "c": 9.852}, "sites": [["Nd", "2a", 0, 0, 0], ["Os", "4d", 0, 0.5, 0.25], ["Si", "4e", 0, 0, 0.3658]], "relaxed_in": "r²SCAN", "starting_structure": "a calculated one from the Materials Project"}, "ground_state": {"method": "r²SCAN", "program": "our DFT code", "energy_above_hull_meV_per_atom": 0, "magnetic_order_without_4f_moments": "none"}, "notes_on_the_results": {"notes": ["The free electrons' plasma energy is 4.75 eV (4.1 across c and 5.9 along c). The plasmon is given for light polarised along c, where the crystal conducts best. That polarisation's ε₁ first rises through zero at 2.43 eV, but with an ε₂ of 6.8 that is too damped to count as a plasmon. The lowest zero that is sharp, or has little loss, is the plasmon at 18.98 eV.", "Up to 8 eV, the mean ε₂ of the transitions between bands has a local peak of 12 at 4.7 eV. For light polarised along c, the ε₂ of the transitions between bands is already over 1 at 0.3 eV, the lowest energy that is looked at, so no onset is given. A clear window, in which it stays under 1 just above the plasmon, is looked for only where the plasmon lies under 5 eV.", "At 633 nm, by axis, ε is 4.5 + 11i across c and −1.9 + 9.1i along c. Depending on the polarisation, it reflects 38% across c and 45% along c, a contrast of 8 points by the unrounded values.", "Between 0.5 and 5 eV, a small sphere of it in water absorbs with its most prominent peak at 3.04 eV, where its cross-section for each volume is 22 μm² per μm³ and ε is 3.4 + 11i for the polarisation that absorbs most. By 5 eV that cross-section has risen further, to 38. The sphere's plasmon needs ε₁ near −3.5 and a small ε₂.", "From 6.66 eV to 7.59 eV, ε₁ is negative for one polarisation and positive for another, and that is the widest of several such stretches. But to count as hyperbolic it has to be larger in size than ε₂ in both, and no such range is 0.05 eV wide. Within that stretch it comes nearest at 7.04 eV, where ε is 1.6 + 8.6i across c and −1.1 + 8.7i along c."]}, "run_times": {"this_property": ["Our DFT code, r²SCAN single point with independent-particle optics (5 atoms, 800 k-points, 42 empty bands): 5.8 min on 4 vCPUs (AMD EPYC)."]}}